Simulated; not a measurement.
{"series": "On HfF₄(100), AlCl(CH₃)₂ hands one Cl after another to one Hf atom", "what_changes": "the number that the atom has already", "about": "These values are gathered from the members' own records, and the series may have further members that aren't given here. A pair of members is compared in the methods that have both. The methods disagree on it if two put it in opposite orders, each by more than any stated margin, and it's otherwise too close to tell if one is within that margin. Signs are counted likewise. A percentage is null where the mean size is within the margin. Agreement between methods doesn't show that they're right.", "quantities": [{"quantity": "the barrier from the lowest earlier minimum on the surface to the saddle, in eV", "methods_and_checks": ["A model of a step in thermal atomic layer etching. Materials and reagents are varied systematically, so this pair needn't be a known or workable etch. A star marks what is bound to the surface. Each gas is the one written molecule, though some would condense or form dimers, as those of Al and Ga do strongly. Plane-wave PAW DFT on slabs in the DFT code, with no zero-point terms. A learned potential proposed the structures, r²SCAN+rVV10 converged them, and any other method is a single point on those. This sort missed our check against the temperatures at which chlorosilanes begin to exchange Cl for F on fluoride powders, which tests only an order. Over 14 cases, the path's highest point over the free reagent in r²SCAN+rVV10 put 16 of 22 like pairs (73%) in the measured order, where the mark was 75% and chance gives 50%. No other reagent or sort of surface was tested. Si(CH₃)₄, which doesn't react, lay above SiCl₄ on 5 of the 5 fluorides that have both values, where the mark was 5 of 6. No single step's measured barrier was found. RPBE has no dispersion term, so can put a state that dispersion binds, as it does a large adsorbed molecule, far too high. The methods' agreement is therefore also counted without it. A search with twice the effort and another seed led DFT to a highest saddle or a product over 0.1 eV lower in 8 of 28 repeated cases (by up to 1.19 eV), and to another sort of outcome in 3. On bare oxides alone, it found a lower one in 4 of 7. "], "members": [{"member": "0", "note": "F* + AlCl(CH₃)₂ → Cl* + AlF(CH₃)₂. Al goes to a terminal F of the same Hf atom. The Al–F bond is already made at the path's start, and its forming may have a barrier. In r²SCAN+rVV10 this path's own products lie 1.6 eV above the saddle.", "r²SCAN+rVV10": 0.29, "HSE06-D3(BJ)": 0.29, "rev-vdW-DF2": 0.22, "RPBE": 0.16, "ωB97M-V": 0.23}, {"member": "1", "note": "F* + AlCl(CH₃)₂ → Cl* + AlF(CH₃)₂. Al goes to a terminal F that isn't bonded to that Hf atom. The Al–F bond is already made at the path's start, and its forming may have a barrier. In r²SCAN+rVV10 this path's own products lie 1.3 eV above the saddle. Its own record lists a doubt. Its saddle is very loose, or another motion's. ", "r²SCAN+rVV10": 0.81, "HSE06-D3(BJ)": 0.79, "rev-vdW-DF2": 0.72, "RPBE": 0.6, "ωB97M-V": 0.78}, {"member": "2", "note": "F* + AlCl(CH₃)₂ → Cl* + AlF(CH₃)₂. Al goes to a bridging F of the same Hf atom. The forms with several ligands are from one search alone. Its starting surface may be metastable. No path was found."}], "agreement": {"margin": 0.03, "all methods but RPBE": {"on_each_member's_sign": {"agree": 2, "disagree": 0}, "on_each_pair's_order": {"agree": 1, "disagree": 0}}, "all methods": {"on_each_member's_sign": {"agree": 2, "disagree": 0}, "on_each_pair's_order": {"agree": 1, "disagree": 0}}, "HSE06-D3(BJ) against r²SCAN+rVV10": {"on_each_member's_sign": {"agree": 2, "disagree": 0}, "on_each_pair's_order": {"agree": 1, "disagree": 0}, "mean_difference": -0.01, "mean_absolute_difference_as_percent_of_the_mean_size": 1.8, "mean_absolute_difference_in_changes_between_members_as_percent_of_their_mean_size": 3.8}, "rev-vdW-DF2 against r²SCAN+rVV10": {"on_each_member's_sign": {"agree": 2, "disagree": 0}, "on_each_pair's_order": {"agree": 1, "disagree": 0}, "mean_difference": -0.08, "mean_absolute_difference_as_percent_of_the_mean_size": 14.5, "mean_absolute_difference_in_changes_between_members_as_percent_of_their_mean_size": 3.8}, "ωB97M-V against r²SCAN+rVV10": {"on_each_member's_sign": {"agree": 2, "disagree": 0}, "on_each_pair's_order": {"agree": 1, "disagree": 0}, "mean_difference": -0.045, "mean_absolute_difference_as_percent_of_the_mean_size": 8.2, "mean_absolute_difference_in_changes_between_members_as_percent_of_their_mean_size": 5.8}, "RPBE against r²SCAN+rVV10": {"on_each_member's_sign": {"agree": 2, "disagree": 0}, "on_each_pair's_order": {"agree": 1, "disagree": 0}, "mean_difference": -0.17, "mean_absolute_difference_as_percent_of_the_mean_size": 30.9, "mean_absolute_difference_in_changes_between_members_as_percent_of_their_mean_size": 15.4}}}, {"quantity": "the largest rise on the whole way from the reactants to the products, any desorption included, in eV", "methods_and_checks": ["A model of a step in thermal atomic layer etching. Materials and reagents are varied systematically, so this pair needn't be a known or workable etch. A star marks what is bound to the surface. Each gas is the one written molecule, though some would condense or form dimers, as those of Al and Ga do strongly. Plane-wave PAW DFT on slabs in the DFT code, with no zero-point terms. A learned potential proposed the structures, r²SCAN+rVV10 converged them, and any other method is a single point on those. This sort missed our check against the temperatures at which chlorosilanes begin to exchange Cl for F on fluoride powders, which tests only an order. Over 14 cases, the path's highest point over the free reagent in r²SCAN+rVV10 put 16 of 22 like pairs (73%) in the measured order, where the mark was 75% and chance gives 50%. No other reagent or sort of surface was tested. Si(CH₃)₄, which doesn't react, lay above SiCl₄ on 5 of the 5 fluorides that have both values, where the mark was 5 of 6. No single step's measured barrier was found. RPBE has no dispersion term, so can put a state that dispersion binds, as it does a large adsorbed molecule, far too high. The methods' agreement is therefore also counted without it. A search with twice the effort and another seed led DFT to a highest saddle or a product over 0.1 eV lower in 8 of 28 repeated cases (by up to 1.19 eV), and to another sort of outcome in 3. On bare oxides alone, it found a lower one in 4 of 7. "], "members": [{"member": "0", "note": "F* + AlCl(CH₃)₂ → Cl* + AlF(CH₃)₂. Al goes to a terminal F of the same Hf atom. The Al–F bond is already made at the path's start, and its forming may have a barrier. In r²SCAN+rVV10 this path's own products lie 1.6 eV above the saddle. In r²SCAN+rVV10 it is the leaving molecule's desorption (with any later settling of the surface), after the exchange, from the most strongly bound state that a separate search found, into which no path was calculated. Along the path alone it's 1.87 eV.", "r²SCAN+rVV10": 2.06, "HSE06-D3(BJ)": 1.91, "rev-vdW-DF2": 1.6, "RPBE": 0.48, "ωB97M-V": 2.02}, {"member": "1", "note": "F* + AlCl(CH₃)₂ → Cl* + AlF(CH₃)₂. Al goes to a terminal F that isn't bonded to that Hf atom. The Al–F bond is already made at the path's start, and its forming may have a barrier. In r²SCAN+rVV10 this path's own products lie 1.3 eV above the saddle. It runs up to products 0.2 eV above their lowest form. Its own record lists a doubt. ", "r²SCAN+rVV10": 2.16, "HSE06-D3(BJ)": 2.1, "rev-vdW-DF2": 1.87, "RPBE": 1.14, "ωB97M-V": 2.11}, {"member": "2", "note": "F* + AlCl(CH₃)₂ → Cl* + AlF(CH₃)₂. Al goes to a bridging F of the same Hf atom. The forms with several ligands are from one search alone. Its starting surface may be metastable. No path was found."}], "agreement": {"margin": 0.03, "all methods but RPBE": {"on_each_member's_sign": {"agree": 2, "disagree": 0}, "on_each_pair's_order": {"agree": 1, "disagree": 0}}, "all methods": {"on_each_member's_sign": {"agree": 2, "disagree": 0}, "on_each_pair's_order": {"agree": 1, "disagree": 0}}, "HSE06-D3(BJ) against r²SCAN+rVV10": {"on_each_member's_sign": {"agree": 2, "disagree": 0}, "on_each_pair's_order": {"agree": 1, "disagree": 0}, "mean_difference": -0.105, "mean_absolute_difference_as_percent_of_the_mean_size": 5.0, "mean_absolute_difference_in_changes_between_members_as_percent_of_their_mean_size": 90.0}, "rev-vdW-DF2 against r²SCAN+rVV10": {"on_each_member's_sign": {"agree": 2, "disagree": 0}, "on_each_pair's_order": {"agree": 1, "disagree": 0}, "mean_difference": -0.375, "mean_absolute_difference_as_percent_of_the_mean_size": 17.8, "mean_absolute_difference_in_changes_between_members_as_percent_of_their_mean_size": 170.0}, "ωB97M-V against r²SCAN+rVV10": {"on_each_member's_sign": {"agree": 2, "disagree": 0}, "on_each_pair's_order": {"agree": 1, "disagree": 0}, "mean_difference": -0.045, "mean_absolute_difference_as_percent_of_the_mean_size": 2.1, "mean_absolute_difference_in_changes_between_members_as_percent_of_their_mean_size": 10.0}, "RPBE against r²SCAN+rVV10": {"on_each_member's_sign": {"agree": 2, "disagree": 0}, "on_each_pair's_order": {"agree": 1, "disagree": 0}, "mean_difference": -1.3, "mean_absolute_difference_as_percent_of_the_mean_size": 61.6, "mean_absolute_difference_in_changes_between_members_as_percent_of_their_mean_size": 560.0}}}, {"quantity": "the saddle's energy from the gas, in eV", "methods_and_checks": ["A model of a step in thermal atomic layer etching. Materials and reagents are varied systematically, so this pair needn't be a known or workable etch. A star marks what is bound to the surface. Each gas is the one written molecule, though some would condense or form dimers, as those of Al and Ga do strongly. Plane-wave PAW DFT on slabs in the DFT code, with no zero-point terms. A learned potential proposed the structures, r²SCAN+rVV10 converged them, and any other method is a single point on those. This sort missed our check against the temperatures at which chlorosilanes begin to exchange Cl for F on fluoride powders, which tests only an order. Over 14 cases, the path's highest point over the free reagent in r²SCAN+rVV10 put 16 of 22 like pairs (73%) in the measured order, where the mark was 75% and chance gives 50%. No other reagent or sort of surface was tested. Si(CH₃)₄, which doesn't react, lay above SiCl₄ on 5 of the 5 fluorides that have both values, where the mark was 5 of 6. No single step's measured barrier was found. RPBE has no dispersion term, so can put a state that dispersion binds, as it does a large adsorbed molecule, far too high. The methods' agreement is therefore also counted without it. A search with twice the effort and another seed led DFT to a highest saddle or a product over 0.1 eV lower in 8 of 28 repeated cases (by up to 1.19 eV), and to another sort of outcome in 3. On bare oxides alone, it found a lower one in 4 of 7. "], "members": [{"member": "0", "note": "F* + AlCl(CH₃)₂ → Cl* + AlF(CH₃)₂. Al goes to a terminal F of the same Hf atom. The Al–F bond is already made at the path's start, and its forming may have a barrier. In r²SCAN+rVV10 this path's own products lie 1.6 eV above the saddle.", "r²SCAN+rVV10": -1.56, "HSE06-D3(BJ)": -1.45, "rev-vdW-DF2": -1.23, "RPBE": -0.14, "ωB97M-V": -1.59}, {"member": "1", "note": "F* + AlCl(CH₃)₂ → Cl* + AlF(CH₃)₂. Al goes to a terminal F that isn't bonded to that Hf atom. The Al–F bond is already made at the path's start, and its forming may have a barrier. In r²SCAN+rVV10 this path's own products lie 1.3 eV above the saddle. Its own record lists a doubt. Its saddle is very loose, or another motion's. ", "r²SCAN+rVV10": -1.03, "HSE06-D3(BJ)": -0.97, "rev-vdW-DF2": -0.78, "RPBE": 0.2, "ωB97M-V": -1.07}, {"member": "2", "note": "F* + AlCl(CH₃)₂ → Cl* + AlF(CH₃)₂. Al goes to a bridging F of the same Hf atom. The forms with several ligands are from one search alone. Its starting surface may be metastable. No path was found."}], "agreement": {"margin": 0.03, "all methods but RPBE": {"on_each_member's_sign": {"agree": 2, "disagree": 0}, "on_each_pair's_order": {"agree": 1, "disagree": 0}}, "all methods": {"on_each_member's_sign": {"agree": 1, "disagree": 1}, "on_each_pair's_order": {"agree": 1, "disagree": 0}}, "HSE06-D3(BJ) against r²SCAN+rVV10": {"on_each_member's_sign": {"agree": 2, "disagree": 0}, "on_each_pair's_order": {"agree": 1, "disagree": 0}, "mean_difference": 0.085, "mean_absolute_difference_as_percent_of_the_mean_size": 6.6, "mean_absolute_difference_in_changes_between_members_as_percent_of_their_mean_size": 9.4}, "rev-vdW-DF2 against r²SCAN+rVV10": {"on_each_member's_sign": {"agree": 2, "disagree": 0}, "on_each_pair's_order": {"agree": 1, "disagree": 0}, "mean_difference": 0.29, "mean_absolute_difference_as_percent_of_the_mean_size": 22.4, "mean_absolute_difference_in_changes_between_members_as_percent_of_their_mean_size": 15.1}, "ωB97M-V against r²SCAN+rVV10": {"on_each_member's_sign": {"agree": 2, "disagree": 0}, "on_each_pair's_order": {"agree": 1, "disagree": 0}, "mean_difference": -0.035, "mean_absolute_difference_as_percent_of_the_mean_size": 2.7, "mean_absolute_difference_in_changes_between_members_as_percent_of_their_mean_size": 1.9}, "RPBE against r²SCAN+rVV10": {"on_each_member's_sign": {"agree": 1, "disagree": 1}, "on_each_pair's_order": {"agree": 1, "disagree": 0}, "mean_difference": 1.32, "mean_absolute_difference_as_percent_of_the_mean_size": 102.3, "mean_absolute_difference_in_changes_between_members_as_percent_of_their_mean_size": 35.8}}}, {"quantity": "the adsorption energy, in eV", "methods_and_checks": ["A model of a step in thermal atomic layer etching. Materials and reagents are varied systematically, so this pair needn't be a known or workable etch. A star marks what is bound to the surface. Each gas is the one written molecule, though some would condense or form dimers, as those of Al and Ga do strongly. Plane-wave PAW DFT on slabs in the DFT code, with no zero-point terms. A learned potential proposed the structures, r²SCAN+rVV10 converged them, and any other method is a single point on those. This sort missed our check against the temperatures at which chlorosilanes begin to exchange Cl for F on fluoride powders, which tests only an order. Over 14 cases, the path's highest point over the free reagent in r²SCAN+rVV10 put 16 of 22 like pairs (73%) in the measured order, where the mark was 75% and chance gives 50%. No other reagent or sort of surface was tested. Si(CH₃)₄, which doesn't react, lay above SiCl₄ on 5 of the 5 fluorides that have both values, where the mark was 5 of 6. No single step's measured barrier was found. RPBE has no dispersion term, so can put a state that dispersion binds, as it does a large adsorbed molecule, far too high. The methods' agreement is therefore also counted without it. A search with twice the effort and another seed led DFT to a highest saddle or a product over 0.1 eV lower in 8 of 28 repeated cases (by up to 1.19 eV), and to another sort of outcome in 3. On bare oxides alone, it found a lower one in 4 of 7. "], "members": [{"member": "0", "note": "F* + AlCl(CH₃)₂ → Cl* + AlF(CH₃)₂. The gas is bound as an adduct, by its Al to the surface's F.", "r²SCAN+rVV10": -1.85, "HSE06-D3(BJ)": -1.74, "rev-vdW-DF2": -1.45, "RPBE": -0.3, "ωB97M-V": -1.82}, {"member": "1", "note": "F* + AlCl(CH₃)₂ → Cl* + AlF(CH₃)₂. The gas is bound as an adduct, by its Al to the surface's F. Its own record lists a doubt.", "r²SCAN+rVV10": -1.84, "HSE06-D3(BJ)": -1.76, "rev-vdW-DF2": -1.5, "RPBE": -0.4, "ωB97M-V": -1.86}, {"member": "2", "note": "F* + AlCl(CH₃)₂ → Cl* + AlF(CH₃)₂. The gas is bound as an adduct, by its Al to the surface's F. The forms with several ligands are from one search alone. Its starting surface lies 0.1 eV above its lowest form. Its starting surface may be metastable. Its own record lists a doubt. In the adsorbed complex one of the surface's F atoms has also moved 1.7 Å, and bonded to the reacting atom, from which the gas itself lies 6 Å away.", "r²SCAN+rVV10": -2.01, "HSE06-D3(BJ)": -1.89, "rev-vdW-DF2": -1.58, "RPBE": -0.36, "ωB97M-V": -2.09}], "agreement": {"margin": 0.03, "all methods but RPBE": {"on_each_member's_sign": {"agree": 3, "disagree": 0}, "on_each_pair's_order": {"agree": 2, "disagree": 0, "too_close_to_tell": 1}}, "all methods": {"on_each_member's_sign": {"agree": 3, "disagree": 0}, "on_each_pair's_order": {"agree": 1, "disagree": 1, "too_close_to_tell": 1}}, "HSE06-D3(BJ) against r²SCAN+rVV10": {"on_each_member's_sign": {"agree": 3, "disagree": 0}, "on_each_pair's_order": {"agree": 2, "disagree": 0, "too_close_to_tell": 1}, "mean_difference": 0.103, "mean_absolute_difference_as_percent_of_the_mean_size": 5.4, "mean_absolute_difference_in_changes_between_members_as_percent_of_their_mean_size": 23.5}, "rev-vdW-DF2 against r²SCAN+rVV10": {"on_each_member's_sign": {"agree": 3, "disagree": 0}, "on_each_pair's_order": {"agree": 2, "disagree": 0, "too_close_to_tell": 1}, "mean_difference": 0.39, "mean_absolute_difference_as_percent_of_the_mean_size": 20.5, "mean_absolute_difference_in_changes_between_members_as_percent_of_their_mean_size": 52.9}, "ωB97M-V against r²SCAN+rVV10": {"on_each_member's_sign": {"agree": 3, "disagree": 0}, "on_each_pair's_order": {"agree": 2, "disagree": 0, "too_close_to_tell": 1}, "mean_difference": -0.0233, "mean_absolute_difference_as_percent_of_the_mean_size": 2.3, "mean_absolute_difference_in_changes_between_members_as_percent_of_their_mean_size": 64.7}, "RPBE against r²SCAN+rVV10": {"on_each_member's_sign": {"agree": 3, "disagree": 0}, "on_each_pair's_order": {"agree": 1, "disagree": 1, "too_close_to_tell": 1}, "mean_difference": 1.55, "mean_absolute_difference_as_percent_of_the_mean_size": 81.4, "mean_absolute_difference_in_changes_between_members_as_percent_of_their_mean_size": 123.5}}}, {"quantity": "the reaction energy, in eV", "methods_and_checks": ["A model of a step in thermal atomic layer etching. Materials and reagents are varied systematically, so this pair needn't be a known or workable etch. A star marks what is bound to the surface. Each gas is the one written molecule, though some would condense or form dimers, as those of Al and Ga do strongly. Plane-wave PAW DFT on slabs in the DFT code, with no zero-point terms. A learned potential proposed the structures, r²SCAN+rVV10 converged them, and any other method is a single point on those. This sort missed our check against the temperatures at which chlorosilanes begin to exchange Cl for F on fluoride powders, which tests only an order. Over 14 cases, the path's highest point over the free reagent in r²SCAN+rVV10 put 16 of 22 like pairs (73%) in the measured order, where the mark was 75% and chance gives 50%. No other reagent or sort of surface was tested. Si(CH₃)₄, which doesn't react, lay above SiCl₄ on 5 of the 5 fluorides that have both values, where the mark was 5 of 6. No single step's measured barrier was found. RPBE has no dispersion term, so can put a state that dispersion binds, as it does a large adsorbed molecule, far too high. The methods' agreement is therefore also counted without it. A search with twice the effort and another seed led DFT to a highest saddle or a product over 0.1 eV lower in 8 of 28 repeated cases (by up to 1.19 eV), and to another sort of outcome in 3. On bare oxides alone, it found a lower one in 4 of 7. "], "members": [{"member": "0", "note": "F* + AlCl(CH₃)₂ → Cl* + AlF(CH₃)₂.", "r²SCAN+rVV10": 0.02, "HSE06-D3(BJ)": 0.0, "rev-vdW-DF2": 0.01, "RPBE": 0.15, "ωB97M-V": 0.01}, {"member": "1", "note": "F* + AlCl(CH₃)₂ → Cl* + AlF(CH₃)₂. The surface after is in the lowest form that was found with the ligand on that atom, and not the path's own. Its own record lists a doubt.", "r²SCAN+rVV10": 0.15, "rev-vdW-DF2": 0.16, "RPBE": 0.4, "HSE06-D3(BJ)": 0.12, "ωB97M-V": 0.1}, {"member": "2", "note": "F* + AlCl(CH₃)₂ → Cl* + AlF(CH₃)₂. Its starting surface may be metastable. The surfaces before and after are each in the lowest form that was found with the ligand on that atom, and not the path's own. Its own record lists a doubt.", "r²SCAN+rVV10": 0.38, "rev-vdW-DF2": 0.35, "RPBE": 0.59, "HSE06-D3(BJ)": 0.35, "ωB97M-V": 0.37}], "agreement": {"margin": 0.03, "all methods but RPBE": {"on_each_member's_sign": {"agree": 2, "disagree": 0, "too_close_to_tell": 1}, "on_each_pair's_order": {"agree": 3, "disagree": 0}}, "all methods": {"on_each_member's_sign": {"agree": 2, "disagree": 0, "too_close_to_tell": 1}, "on_each_pair's_order": {"agree": 3, "disagree": 0}}, "HSE06-D3(BJ) against r²SCAN+rVV10": {"on_each_member's_sign": {"agree": 2, "disagree": 0, "too_close_to_tell": 1}, "on_each_pair's_order": {"agree": 3, "disagree": 0}, "mean_difference": -0.0267, "mean_absolute_difference_as_percent_of_the_mean_size": 14.5, "mean_absolute_difference_in_changes_between_members_as_percent_of_their_mean_size": 2.8}, "rev-vdW-DF2 against r²SCAN+rVV10": {"on_each_member's_sign": {"agree": 2, "disagree": 0, "too_close_to_tell": 1}, "on_each_pair's_order": {"agree": 3, "disagree": 0}, "mean_difference": -0.01, "mean_absolute_difference_as_percent_of_the_mean_size": 9.1, "mean_absolute_difference_in_changes_between_members_as_percent_of_their_mean_size": 11.1}, "ωB97M-V against r²SCAN+rVV10": {"on_each_member's_sign": {"agree": 2, "disagree": 0, "too_close_to_tell": 1}, "on_each_pair's_order": {"agree": 3, "disagree": 0}, "mean_difference": -0.0233, "mean_absolute_difference_as_percent_of_the_mean_size": 12.7, "mean_absolute_difference_in_changes_between_members_as_percent_of_their_mean_size": 11.1}, "RPBE against r²SCAN+rVV10": {"on_each_member's_sign": {"agree": 2, "disagree": 0, "too_close_to_tell": 1}, "on_each_pair's_order": {"agree": 3, "disagree": 0}, "mean_difference": 0.197, "mean_absolute_difference_as_percent_of_the_mean_size": 107.3, "mean_absolute_difference_in_changes_between_members_as_percent_of_their_mean_size": 33.3}}}]}